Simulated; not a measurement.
{"formula": "SrLa5Au6", "space_group": "Cmmm", "property": "optical response and colour of a metal", "method": {"name": "r²SCAN", "program": "dft", "known_error": "In our tests on 21 metals, its reflectance near 633 nm missed the measured one by 4 percentage points in the median, but by 19 to 28 in copper, TiN and AuAl₂, and in an earlier test by 38 in VN."}, "notes": ["The spectrum is that of independent particles, without local fields or spin–orbit coupling. The free electrons' damping isn't calculated, but taken as 0.1 eV. The transitions between bands are smeared by 0.1 eV, and their lifetimes, which would smooth peaks and dips, are left out.", "A reflectance is a flat surface's at normal incidence, and the colour is that of its mirror reflection in daylight. They and ε are means over polarisations. The film is free-standing and has that mean ε, and the sunlight is AM1.5G. The sphere is far smaller than the wavelength, and a value for a range is a mean over photon energy. The dip is the lowest clear local minimum from 390 to 750 nm, and its place is only rough.", "r²SCAN puts the filled d bands of Au too high, so any transitions from them begin too low, in a true metal by some tenths of an eV. r²SCAN misplaces the f levels of La, so the transitions from or to them are unreliable.", "The lowest plasmon is taken as the first energy at which ε₁ rises through zero with an ε₂ under 2, or under 5 if that zero is sharp. The strongest peak of energy loss can lie far higher. Over 8 eV ε₁ often grazes zero, so the plasmon can be many eV wide, and another zero could have counted. Its energy hasn't been tested against measurement."], "structure": {"cell": {"a": 5.336, "b": 16.064, "c": 7.547}, "sites": [["Sr", "2a", 0, 0, 0], ["La", "2d", 0, 0, 0.5], ["La", "4i", 0, 0.3376, 0], ["La", "4j", 0, 0.3341, 0.5], ["Au", "4l", 0, 0.5, 0.2641], ["Au", "8n", 0, 0.173, 0.251]], "relaxed_in": "r²SCAN", "starting_structure": "a calculated one from the Alexandria database"}, "values": {"unscreened_plasma_energy_of_free_electrons_eV": 4.33, "least_unscreened_plasma_energy_over_polarisations_eV": 4.11, "polarisation_of_plasmon_and_onset": "along a", "lowest_plasmon_eV": 10.69, "interband_onset_eV": null, "reflectance_percent": {"450 nm": 42, "550 nm": 66, "633 nm": 61, "650 nm": 59}, "permittivity_at_633_nm": {"ε1": -7.5, "ε2": 16}, "dip_in_reflectance": {"wavelength_nm": 720, "reflectance_percent": 56}, "interband_ε2": {"0.5 eV": 50, "0.75 eV": 30, "1 eV": 24, "1.25 eV": 16, "1.5 eV": 13, "2 eV": 15, "3 eV": 3.7, "5 eV": 8.4}, "plasmonic_quality_−ε1/ε2_at_633_nm": 0.46, "colour_CIELAB": {"L*": 84, "a*": -7, "b*": 21, "C*": 22}, "sunlight_absorbed_by_an_opaque_piece_percent": 38, "daylight_through_a_10_nm_film_percent": 41, "width_of_hyperbolic_range_eV": 0.0, "absorption_of_a_small_sphere_in_water_um2_per_um3": {"400 to 700 nm": 36, "700 to 1350 nm": 7.3}, "mean_interband_ε2_from_800_to_2500_nm": 24}, "ground_state": {"method": "r²SCAN", "program": "dft", "energy_above_hull_meV_per_atom": 54, "magnetic_order": "none"}, "notes_on_the_results": {"notes": ["The free electrons' plasma energy is 4.33 eV (4.7 along a, 4.2 along b and 4.1 along c). The plasmon is given for light polarised along a, where the crystal conducts best. That polarisation's ε₁ first rises through zero at 3.00 eV, but with an ε₂ of 3.9 that is too damped to count as a plasmon. With such a loss a zero counts only if its width is under a fifth of its energy, and this one's width is 0.94 eV. The lowest zero that is sharp, or has little loss, is the plasmon at 10.69 eV.", "Up to 8 eV, the mean ε₂ of the transitions between bands has a local peak of 11 at 4.6 eV. For light polarised along a, the ε₂ of the transitions between bands is already over 1 at 0.3 eV, the lowest energy that is looked at, so no onset is given. A clear window, in which it stays under 1 just above the plasmon, is looked for only where the plasmon lies under 5 eV.", "Between 0.5 and 5 eV, a small sphere of it in water absorbs with its most prominent peak at 2.73 eV, where its cross-section for each volume is 62 μm² per μm³ and ε is −2.4 + 4.3i for the polarisation that absorbs most. The sphere's plasmon needs ε₁ near −3.5 and a small ε₂.", "From 4.79 eV to 4.87 eV, ε₁ is negative for one polarisation and positive for another, and that is the widest of several such stretches. But to count as hyperbolic it has to be larger in size than ε₂ in both, and no such range is 0.05 eV wide. Within that stretch it comes nearest at 4.84 eV, where ε is 0.33 + 9.5i along a, −0.17 + 9.8i along b and −0.25 + 9.3i along c."]}, "run_times": {"this_property": ["r²SCAN single point with independent-particle optics (12 atoms, 192 k-points, 96-point k-mesh for the optics, 245 bands, k·p interpolation between the k-points): 5.5 min on 4 vCPUs (Intel Xeon)."]}}